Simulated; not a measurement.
{"formula": "NbVMo6", "space_group": "Amm2", "property": "optical response and colour of a metal", "method": {"name": "r²SCAN", "program": "dft", "known_error": "In our tests on 21 metals, its reflectance near 633 nm missed the measured one by 4 percentage points in the median, but by 19 to 28 in copper, TiN and AuAl₂, and in an earlier test by 38 in VN."}, "notes": ["The spectrum is that of independent particles, without local fields or spin–orbit coupling. The free electrons' damping isn't calculated, but taken as 0.1 eV. The transitions between bands are smeared by 0.1 eV, and their lifetimes, which would smooth peaks and dips, are left out.", "A reflectance is a flat surface's at normal incidence, and the colour is that of its mirror reflection in daylight. They and ε are means over polarisations. The film is free-standing and has that mean ε, and the sunlight is AM1.5G. The sphere is far smaller than the wavelength, and a value for a range is a mean over photon energy.", "The lowest plasmon is taken as the first energy at which ε₁ rises through zero with an ε₂ under 2, or under 5 if that zero is sharp. The strongest peak of energy loss can lie far higher. Over 8 eV ε₁ often grazes zero, so the plasmon can be many eV wide, and another zero could have counted. Its energy hasn't been tested against measurement."], "structure": {"cell": {"a": 4.449, "b": 6.301, "c": 8.893}, "sites": [["Nb", "2a", 0, 0, 0], ["V", "2b", 0.5, 0, 0.2478], ["Mo", "2a", 0, 0, 0.4956], ["Mo", "2b", 0.5, 0, 0.7478], ["Mo", "4d", 0, 0.2482, 0.2482], ["Mo", "4e", 0.5, 0.2474, 0.4977]], "relaxed_in": "r²SCAN", "starting_structure": "a calculated one from the Alexandria database"}, "values": {"unscreened_plasma_energy_of_free_electrons_eV": 7.1, "least_unscreened_plasma_energy_over_polarisations_eV": 6.93, "polarisation_of_plasmon_and_onset": "none, as they are those of the mean ε", "lowest_plasmon_eV": 11.17, "interband_onset_eV": null, "reflectance_percent": {"450 nm": 59, "550 nm": 60, "633 nm": 60, "650 nm": 60}, "permittivity_at_633_nm": {"ε1": -0.83, "ε2": 29}, "interband_ε2": {"0.5 eV": 49, "0.75 eV": 27, "1 eV": 37, "1.25 eV": 40, "1.5 eV": 34, "2 eV": 28, "3 eV": 21, "5 eV": 18}, "plasmonic_quality_−ε1/ε2_at_633_nm": 0.03, "colour_CIELAB": {"L*": 82, "a*": -1, "b*": 1, "C*": 2}, "sunlight_absorbed_by_an_opaque_piece_percent": 33, "daylight_through_a_10_nm_film_percent": 14, "width_of_hyperbolic_range_eV": 0.0, "absorption_of_a_small_sphere_in_water_um2_per_um3": {"400 to 700 nm": 10, "700 to 1350 nm": 3.7}, "mean_interband_ε2_from_800_to_2500_nm": 35}, "ground_state": {"method": "r²SCAN", "program": "dft", "energy_above_hull_meV_per_atom": 15, "magnetic_order": "none"}, "notes_on_the_results": {"notes": ["The free electrons' plasma energy is 7.10 eV (7.0 along a, 7.3 along b and 6.9 along c). The mean ε₁ first rises through zero at 2.05 eV, but with an ε₂ of 29 that is too damped to count as a plasmon. The lowest zero that is sharp, or has little loss, is the plasmon at 11.17 eV.", "Up to 8 eV, the mean ε₂ of the transitions between bands has local peaks of 40 at 1.2 eV and 26 at 4.2 eV. It is already over 1 at 0.3 eV, the lowest energy that is looked at, so no onset is given. A clear window, in which it stays under 1 just above the plasmon, is looked for only where the plasmon lies under 5 eV.", "The absorption of a small sphere of it in water has no strong, clear peak between 0.5 and 5 eV, but rises to 23 μm² per μm³ by 5 eV. The sphere's plasmon needs ε₁ near −3.5 and a small ε₂.", "From 2.00 eV to 2.29 eV, ε₁ is negative for one polarisation and positive for another. But to count as hyperbolic it has to be larger in size than ε₂ in both, and no such range is 0.05 eV wide. Within that stretch it comes nearest at 2.25 eV, where ε is 0.61 + 30i along a, −0.57 + 29i along b and 0.23 + 31i along c."]}, "run_times": {"this_property": ["r²SCAN single point with independent-particle optics (8 atoms, 490 k-points, 245-point k-mesh for the optics, 137 bands, k·p interpolation between the k-points): 3.1 min on 4 vCPUs (AMD EPYC)."]}}